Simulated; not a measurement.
{"formula": "SrCu2Al", "space_group": "R3m", "property": "plasma frequency and Fermi velocity", "method": {"name": "r²SCAN", "program": "The DFT code and BoltzTraP2 26.3.1", "known_error": "In our tests on 28 metals, its plasma frequencies missed the measured ones by 13% in the median and were mostly too high, most of all in the magnets Fe and FeSn, at 1.7 and 2.6 times the measured."}, "notes": ["BoltzTraP2 interpolated the bands from 644 irreducible k-points. The sums over the Fermi surface are at 300 K, without spin–orbit coupling. The plasma frequency is Drude's, unscreened. All electrons are taken to have one mean free path λ, which isn't calculated. Correlations that make electrons heavier are left out."], "values": {"plasma_frequency_eV": 5.23, "rms_fermi_velocity_1e5_m_per_s": 7.14, "resistivity_times_mean_free_path_1e-16_ohm_m2": 14.6, "lowest_plasma_frequency_eV": 2.53, "highest_plasma_frequency_eV": 6.15, "resistivity_times_mean_free_path_along_best_axis_1e-16_ohm_m2": 11.1, "resistivity_times_mean_free_path_along_worst_axis_1e-16_ohm_m2": 38.6}, "structure": {"cell": {"a": 4.235, "c": 16.673}, "sites": [["Sr", "3a", 0, 0, 0], ["Cu", "3a", 0, 0, 0.1882], ["Cu", "3a", 0, 0, 0.5071], ["Al", "3a", 0, 0, 0.8117]], "relaxed_in": "r²SCAN", "starting_structure": "a calculated one from the Alexandria database"}, "ground_state": {"method": "r²SCAN", "program": "dft", "energy_above_hull_meV_per_atom": 79, "magnetic_order": "none"}, "notes_on_the_results": {"notes": ["The plasma frequency is 6.15 eV in the ab plane and 2.53 along c, with a root mean square of 5.23. On their own k-mesh, these sums have 0.44 states per eV and atom at the Fermi level.", "The resistivity times λ is 11.1 × 10⁻¹⁶ Ω m² in the ab plane and 38.6 along c, with a harmonic mean of 14.6.", "The remaining notes are on the crystal's structure and ground state.", "The crystal's relaxation began in space group Cm with 4 atoms in the primitive cell, and ended within 0.03 Å of the higher symmetry of space group R3m.", "The crystal lies 79 meV per atom above another structure of this formula, one built by analogy with a form of SrCu₂Ga, in space group R-3m."]}, "run_times": {"this_property": ["r²SCAN single point with band energies, 2 runs (4 atoms, 486 k-points): 21 s (bands at 234 k-points) and 41 s (bands at 320 k-points) on 4 vCPUs (Intel Xeon).", "r²SCAN single point with band energies (4 atoms, 486 k-points, bands at 644 k-points): 10 s on 16 vCPUs (Intel Xeon).", "BoltzTraP2, band interpolation and Boltzmann transport, 2 runs (4 atoms, 3 bands): 8 s (234 irreducible k-points) and 9 s (644 irreducible k-points) on 4 vCPUs (AMD EPYC).", "Together these used 7.9 vCPU-minutes."]}}